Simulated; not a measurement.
{"formula": "Ca3Au4Sb2", "space_group": "C2/m", "property": "Mössbauer parameters", "of": {"nucleus": "121Sb"}, "method": {"name": "r²SCAN", "program": "dft", "known_error": "In our tests its isomer shifts missed 16 measured ones by 0.5 mm/s on average, and its quadrupole couplings missed 83 measured ones of various elements, three of them Sb's, by 10% in the median."}, "notes": ["The parameters are for atoms at rest. Velocities are for the γ ray of 37.13 keV. The coupling is eQVzz, for the ground level's tabulated quadrupole moment Q of −543 mb (Stone, IAEA, INDC(NDS)-0833, 2021).", "The isomer shift is against InSb, from the density at the nucleus by a straight line that is fitted to the measured shifts of 16 sites. In our tests that line put InSb itself at +0.47 mm/s, and not at zero. How well it ranks similar crystals hasn't been tested.", "Spin–orbit coupling is left out, which can move the gradients at and beside Au and Sb. In our tests it moved some heavy elements' by next to nothing, and Bi's in Bi₂Se₃ by over half."], "values": {"sites": {"Sb": {"isomer_shift_mm_per_s": 1.16, "quadrupole_coupling_mm_per_s": 8.37, "Vzz_1e21_V_per_m2": -19.1, "asymmetry": 0.38, "Vzz_axis": "at 89° to its shortest bond (to Au)"}}}, "structure": {"cell": {"a": 11.281, "b": 4.608, "c": 9.093, "beta": 111.33}, "sites": [["Ca", "2a", 0, 0, 0], ["Ca", "4i", 0.3382, 0, 0.3308], ["Au", "4i", 0.0549, 0, 0.3907], ["Au", "4i", 0.2791, 0, 0.9437], ["Sb", "4i", 0.3884, 0, 0.7218]], "relaxed_in": "r²SCAN", "starting_structure": "a calculated one from the Alexandria database"}, "ground_state": {"method": "r²SCAN", "program": "dft", "energy_above_hull_meV_per_atom": 23, "magnetic_order": "none"}, "notes_on_the_results": {"notes": ["By Löwdin's projections, Sb's valence shell holds 1.63 s and 4.08 p electrons, of which the p orbital along the axis of Vzz holds 1.50 electrons, and the two across it 1.29 each on average. These counts move charge from anions to cations, so they compare only between sites with like neighbours, and to about 0.03 electron. In our tests such counts followed large changes of a gradient, but not always those of about 10%. In a few test crystals an s electron was worth about −19 mm/s of shift, and a p electron +1."]}, "run_times": {"this_property": ["r²SCAN single point with electric field gradients, 2 runs (9 atoms): 16 s (864 k-points) and 39 s (1,944 k-points) on 16 vCPUs (AMD EPYC).", "r²SCAN single point (9 atoms, 480 k-points): 18 s on 16 vCPUs (AMD EPYC).", "Together these used 19 vCPU-minutes."]}}